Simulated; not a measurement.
{"formula": "Zn2In2S5", "space_group": "R3m", "property": "piezoelectric response", "method": {"name": "r²SCAN+rVV10, from the Berry phases and stresses of strained cells, the Born charges and the vibrations at Γ, at 0 K, with the response to a field in r²SCAN", "program": "dft", "known_error": "In our tests of r²SCAN on three crystals like wurtzite, d₃₃ was 2 to 20% from the measured one, and a soft crystal's coefficients, or those whose electrons' and atoms' parts largely cancel, can be much further off."}, "notes": ["The coefficients are the independent ones of one domain, in Voigt's notation, with x along a and y in the plane of a and b. e is for a held strain, and d for a free crystal."], "caution": "The crystal's structure or ground state is in some doubt; see the notes after the results.", "structure": {"cell": {"a": 3.864, "c": 45.492}, "sites": [["Zn", "3a", 0, 0, 0], ["Zn", "3a", 0, 0, 0.1691], ["In", "3a", 0, 0, 0.407], ["In", "3a", 0, 0, 0.585], ["S", "3a", 0, 0, 0.0961], ["S", "3a", 0, 0, 0.2233], ["S", "3a", 0, 0, 0.3522], ["S", "3a", 0, 0, 0.4886], ["S", "3a", 0, 0, 0.951]], "relaxed_in": "r²SCAN+rVV10", "starting_structure": "a calculated one from the Materials Project"}, "values": {"largest_longitudinal_e_C_per_m2": 1.1, "largest_longitudinal_d_pC_per_N": 13.4, "largest_shear_d_pC_per_N": 11.4, "size_of_hydrostatic_d_pC_per_N": 9.2, "largest_longitudinal_g_mV_m_per_N": 105, "largest_thickness_coupling_k2_percent": 10.2, "largest_shear_thickness_coupling_k2_percent": 3.5, "largest_clamped_film_e31f_C_per_m2": 0.26, "largest_harvesting_figure_GPa": 0.5, "e_C_per_m2": {"e15": -0.11, "e22": -0.03, "e31": -0.2, "e33": -1.1}, "d_pC_per_N": {"d15": -6.6, "d22": -0.6, "d31": 2.1, "d33": -13.4}, "elastic_constants_GPa": {"C11": 109, "C12": 49.0, "C13": 39.9, "C33": 94.9, "C44": 17.2, "C14": 0.3}}, "ground_state": {"method": "r²SCAN+rVV10", "program": "dft", "energy_above_hull_meV_per_atom": 86, "magnetic_order": "none"}, "notes_on_the_results": {"notes": ["The longitudinal e is largest in size along c, at −1.10 C/m². Of that, 0.00 comes from the electrons with the atoms held, and −1.10 from the atoms' shifts.", "A plate's most nearly longitudinal thickness vibration has a coupling k² of up to 10.2%, with the plate's normal along c. Along it, the static permittivity with the cell held is 12.8, and the stiffness against stretching is 95 GPa. A shear thickness vibration's k² is up to 3.5%, with the normal along (x, y, z) = (0.00, −0.75, 0.67). Its motion is along (x, y, z) = (0.00, 0.62, 0.79), with an e of 0.35 C/m² in size and a stiffness at zero field of 30.3 GPa. The static permittivity along that normal is 12.4.", "In a film that its substrate holds in the plane, the transverse coefficient e₃₁,f, which is the charge on its faces for a stretch in the plane, is up to 0.26 C/m² in size, with the film's normal along c. With that normal, e₃₁,f is +0.26 C/m² for any stretch in the plane. Of the +0.26, −0.07 comes from the electrons with the atoms held, and +0.33 from the atoms' shifts. The harvesting figure e₃₁,f²/ε is up to 0.5 GPa, with the normal along (x, y, z) = (0.01, 0.00, 1.00), where the film's relative permittivity is 14.2.", "In size, the largest longitudinal d is 13.4 pC/N, along c. The largest voltage coefficient g of a plate with electrodes on its faces, which is d over the free crystal's permittivity, both along its normal, is 105 mV m/N, along c. The largest shear coefficient of any cut is 11.4 pC/N in size, with the field along (x, y, z) = (0.00, −0.69, 0.73), and the shear in a plane that contains the field. The hydrostatic coefficient, which is the polarisation that an equal pressure on all sides gives, is 9.2 pC/N in size. For a field along the polar axis, in whichever sense gives the larger result, the least of the three principal strain coefficients is −2.1 pC/N.", "The remaining notes are on the crystal's structure and ground state.", "In r²SCAN+rVV10, a gap as narrow as this crystal's is often half the real one, or less."]}, "run_times": {"this_property": ["r²SCAN+rVV10 finite-difference Γ-point phonons with their ground state (9 atoms, 200 k-points): 81 s on 16 vCPUs (AMD EPYC).", "r²SCAN DFPT permittivity and Born charges with their ground state (9 atoms, 200 k-points, further k-points of its own for the field's response): 50 s on 16 vCPUs (Intel Xeon).", "r²SCAN+rVV10 single point with Berry-phase polarisation, 5 runs (9 atoms, 12×12×12 k-mesh): 58 s to 2.2 min each on 16 vCPUs (AMD EPYC), summing to 8.2 min.", "Together these used 2.8 vCPU-hours."]}}